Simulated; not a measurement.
{"formula": "GaPoBr", "space_group": "P2_1/c", "property": "point defect", "of": {"defect": "Br vacancy"}, "method": {"name": "r²SCAN+rVV10 supercell at one k-point, searched from several starting structures in PBEsol, corrected for its size, and set against HSE06's band edges", "program": "VASP 6.6.1, with our DFT code for the band edges and the permittivity, and pydefect 0.10.1 for the correction", "known_error": "Seven anion vacancies' levels were 0.6 eV from measured ones on average; formation energies were 0.5 eV off for Schottky and Frenkel pairs, nearly all in halides, and a like calculation of neutral oxygen vacancies was 0.8 eV off."}, "notes": ["Charges from +1 to −1 were calculated, in a supercell of 48 atoms whose images lie 11.0 Å apart. There, at one mean-value k-point, away from Γ, VASP relaxed five defect structures with PBEsol, and then, with r²SCAN+rVV10, the best at each charge that the defect held. A relaxation stops, often at its first step in the second functional, once it is predicted to gain under 4 meV more in the first or 8 meV in the second, and that gain is counted. One that runs out of steps may have up to 50 meV left. The size correction (after Kumagai and Oba) uses a static permittivity of 6.0 to 12.3 by axis.", "Br₂ is taken as no richer than at 1000 K and 1 bar, and all else is at 0 K.", "The remaining notes are on the crystal's structure and ground state.", "Nearly all the compounds of Po from which the hull is built are copies of like elements' compounds, so a missing competing phase is likelier than usual.", "Without spin–orbit coupling, the gap in r²SCAN+rVV10 of a compound of Pb, Bi or Po can be far wider than the real one, as it is in PbTe and Bi₂Te₃.", "With spin–orbit coupling a gap in r²SCAN+rVV10 is usually too narrow, so it needn't be nearer the real one than the gap without."], "caution": "Some of these results are doubtful; see the notes after them.", "values": {"host_band_gap_eV": 2.19, "stable_charges": [1, 0, -1], "transition_levels": [{"charges": "+1/0", "above_valence_band_eV": 1.1, "below_conduction_band_eV": 1.09}, {"charges": "0/-1", "above_valence_band_eV": 1.23, "below_conduction_band_eV": 0.97}], "formation_energy_with_fermi_level_at_valence_band_top_eV": {"+1": 0.22, "0": 1.32, "-1": 2.55}, "formation_energy_with_fermi_level_in_mid_gap_eV": 1.31, "growth_for_these_energies": {"favours_the_defect": "most", "chemical_potentials_from_elements_at_0_K_eV": {"Br": -1.1}, "in_equilibrium_with": ["solid Ga₃Po₃Br (structure by analogy)"]}, "opposite_growth": {"chemical_potentials_from_elements_at_0_K_eV": {"Br": -1.08}, "in_equilibrium_with": ["Br₂ gas at 1000 K and 1 bar"], "adds_to_formation_energy_eV": 0.02}, "unpaired_electrons": {"+1": 0, "0": 1, "-1": 0}, "capture_of_a_carrier": {"charge_before": 0, "captures": "hole", "zero_phonon_line_eV": 1.1, "relaxation_energy_eV": 0.68, "mean_phonon_energy_meV": 12, "huang_rhys_factor": 56.8, "classical_barrier_to_nonradiative_capture_eV": 0.06, "emission_peak_if_radiative_eV": null, "emission_width_at_300_K_eV": null}}, "structure": {"cell": {"a": 7.424, "b": 7.317, "c": 8.154, "beta": 117.71}, "sites": [["Ga", "4e", 0.0341, 0.1999, 0.3983], ["Po", "4e", 0.2063, 0.6379, 0.9322], ["Br", "4e", 0.3195, 0.1153, 0.0833]], "relaxed_in": "r²SCAN+rVV10", "starting_structure": "a guess, made by putting other elements into another crystal's structure, with its cell estimated from like compounds, by learned potentials and a fit to DFT's volumes"}, "ground_state": {"method": "r²SCAN+rVV10", "program": "our DFT code", "energy_above_hull_meV_per_atom": 20, "magnetic_order": "none"}, "notes_on_the_results": {"notes": ["Aligned by the mean electrostatic potential, HSE06's valence-band top lies 0.22 eV below r²SCAN+rVV10's, and its conduction-band bottom 0.18 eV above r²SCAN+rVV10's, whose gap is 1.79 eV with the supercell's settings. These values leave out spin–orbit coupling, which narrows the ground state's gap by 0.56 eV. Unless it is said below, a deep level stays put while those edges move, so its depth changes by that edge's shift.", "At a charge of +1, its nearest Ga (at first 2.37 Å away) moves about 0.95 Å outwards. At a charge of 0, with one unpaired electron and 40% of the atoms' spin on one Ga, its nearest Ga (at first 2.37 Å away) moves about 0.25 Å inwards. At a charge of −1, its nearest Ga (at first 2.37 Å away) moves about 0.9 Å inwards.", "At a charge of 0 the defect can capture a hole from the valence-band top, which frees 1.10 eV. The atoms then move, by 13.8 amu^½ Å in mass-weighted distance, and give 0.68 eV to phonons, so the emission peaks at 0.42 eV. Of that relaxation, 0.12 eV is the correction for the cell's size, mostly for the ions' polarisation beyond it. The motion and its forces are only those within the cell. By the forces that set off that motion, the phonons' mean energy is 12 meV, and so the Huang–Rhys factor is 57. That makes the band 0.21 eV wide at half its height in the cold, and 0.45 eV at 300 K. The two states' parabolas cross 0.06 eV up, which is the classical barrier to capture without light. Any error in HSE06's gap passes into these energies. Stiff modes rule the phonons' mean energy, so the Huang–Rhys factor is a lower bound. By these energies so much of what the capture frees goes to phonons that it would hardly give light, so its peak and width are only for information. In our tests in GaN, this method's emission peaks were 0.15 to 0.9 eV too low.", "The charge 0 is stable by only 0.06 eV, which is within this method's error, so it may not be stable at all.", "The remaining notes are on the crystal's structure and ground state.", "The crystal lies 20 meV per atom above another structure of this formula, one built by analogy with a form of GaTeCl, in space group Pnnm."]}, "run_times": {"this_property": ["Our DFT code, r²SCAN single point (12 atoms, 30 k-points): 18 s on 4 vCPUs (Intel Xeon).", "Our DFT code, r²SCAN single point (12 atoms, 5×5×5 k-mesh): 14 s on 16 vCPUs (Intel Xeon).", "Our DFT code, r²SCAN single point with band energies (12 atoms, 30 k-points, bands at 85 k-points): 25 s on 16 vCPUs (Intel Xeon).", "Our DFT code, r²SCAN single point with band energies, 3 runs (12 atoms): from 23 s (30 k-points, bands at 10 k-points) to 44 s (48 k-points, bands at 4 k-points) on 4 vCPUs (Intel Xeon), summing to 1.7 min.", "Our DFT code, HSE06 single point with band energies (12 atoms, 30 k-points, bands at 2 k-points): 3.3 min on 16 vCPUs (Intel Xeon).", "Our DFT code, r²SCAN DFPT Γ-point phonons, permittivity and Born charges with their ground state (12 atoms, 36 k-points, 360-point k-mesh for the field's response in a reduced basis): 26 min on 16 vCPUs (Intel Xeon).", "pydefect, finite-size charge corrections, 6 runs: 2 to 4 s each on 4 vCPUs (Intel Xeon), summing to 15 s.", "Its runs, timed or not, include those on the perfect crystal, and any on an element, but not those behind its hull of competing phases."]}}